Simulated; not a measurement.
{"formula": "Hg2VO3(AsO4)", "space_group": "Cm", "property": "spin–orbit splittings at the band edges", "method": {"name": "r²SCAN with spin–orbit coupling", "program": "dft", "known_error": "In our tests on 11 semiconductors with no atom heavier than tellurium, r²SCAN's split-off energies were typically 5% under the measured ones (in Carrier and Wei, arXiv:cond-mat/0403409), while its gaps are usually too narrow, and its spin splittings have had only one test against measurement (Sakano et al., arXiv:1205.3005)."}, "notes": ["The bands, and so the gap, were made self-consistent with spin–orbit coupling, with no atom moved.", "Coordinates of k are in the reciprocal axes of the conventional cell.", "The remaining notes are on the crystal's structure and ground state.", "The gap in r²SCAN is typically 20 to 30% too narrow, by our tests."], "structure": {"cell": {"a": 7.298, "b": 9.067, "c": 4.953, "beta": 103.08}, "sites": [["Hg", "4b", 0, 0.2012, 0], ["V", "2a", 0.2863, 0, 0.5802], ["As", "2a", 0.7275, 0, 0.4105], ["O", "2a", 0.1193, 0, 0.2813], ["O", "2a", 0.5113, 0, 0.4923], ["O", "2a", 0.8905, 0, 0.71], ["O", "4b", 0.2391, 0.3453, 0.2268], ["O", "4b", 0.2671, 0.1524, 0.7686]], "relaxed_in": "r²SCAN", "starting_structure": "a calculated one from the Open Quantum Materials Database"}, "values": {"r²SCAN_gap_without_the_coupling_eV": 1.96, "r²SCAN_gap_with_the_coupling_eV": 1.9, "valence_top_at": "near k = (0.09, 0.04, 0.45)", "conduction_bottom_at": "Γ", "valence_spin_splitting_meV": 14, "valence_spin_splitting_coefficient_α_eV_Å": 0.23, "conduction_spin_splitting_meV": 0, "conduction_spin_splitting_coefficient_α_eV_Å": 0.05}, "ground_state": {"method": "r²SCAN", "program": "dft", "energy_above_hull_meV_per_atom": 14, "magnetic_order": "none"}, "notes_on_the_results": {"notes": ["Without the coupling, neither edge is a threefold level that lies clear of the other bands, so no split-off energy is given.", "Spins at the valence edge: the band's two branches lie 14 meV apart. The edge lies 0.096 Å⁻¹ from the zone-boundary point k = (0, 0, 0.5), where time reversal makes them meet, and 3.9 meV higher than the band there. Near that point they part by 2αk, with a linear coefficient α of 0.23 eV Å along [0 1 0] and next to nothing across it. The edge's offset is partly in a direction with less splitting, and parts the levels only as 0.030 Å⁻¹ would at the largest α. The spins keep mostly to one axis, roughly along [1 0 −3]. Their component along it makes up 99% of their squared length, with each direction of k weighted by its splitting squared. Rashba's pattern makes up 60% of the spins' squared length, with the same weights.", "Spins at the conduction edge: the band's two branches lie within 1 meV of each other. Near Γ they part by 2αk, with a linear coefficient α of 0.05 eV Å roughly along [1 0 −2], under 0.05 along [0 1 0], and next to nothing at right angles to both. The spins mix Rashba's pattern with Dresselhaus's. Their component along any one axis makes up at most 82% of their squared length, with each direction of k weighted by its splitting squared. Rashba's pattern makes up 74% of the spins' squared length, with the same weights."]}, "run_times": {"this_property": ["r²SCAN+SOC single point with band energies (11 atoms, 60 k-points, with a search for the band edges over many further k-points): 45 s on 16 vCPUs (Intel Xeon)."]}}